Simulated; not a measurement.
{"formula": "AgFeBr4", "space_group": "P-42c", "property": "effective masses", "method": {"name": "r²SCAN+U+rVV10 without spin–orbit coupling or phonons, as the bare bands' conductivity masses, averaged over each edge's carriers at 300 K", "program": "The DFT code and BoltzTraP2 26.3.1"}, "notes": ["A carrier's mass is the harmonic mean over directions.", "The distance to the next band is the least at one k-point, among the states within 0.1 eV of the edge.", "The moments are held in their order, which a real crystal may have lost at 300 K. Another order, even of nearly the same energy, can halve or double a heavy mass.", "Values are capped at 50 mₑ. A heavier mass is only rough, and the interpolation's noise can make it far too light.", "These masses can depend strongly on the U, and with the same U two codes differed by a quarter in one of our tests. Real carriers in such a crystal may hop as small polarons, which are left out.", "The remaining notes are on the crystal's structure and ground state.", "In our tests on five chlorides and bromides, the gap in r²SCAN with a U was up to 1.5 eV too narrow.", "r²SCAN+U+rVV10 can choose the wrong magnetic order, or give one to a crystal that really has none."], "caution": "Some of these results are doubtful; see the notes after them.", "values": {"electron_mass_mₑ": 18, "electron_masses_by_direction_mₑ": {"in the ab plane": 12, "along c": "over 50"}, "electron_density_of_states_mass_mₑ": 20, "effective_density_of_conduction_states_at_300_K_per_cm3": 2.3e+21, "conduction_bottom_at": "R", "distance_to_the_next_conduction_band_of_its_spin_eV": 0.0, "hole_mass_mₑ": 3.5, "hole_masses_by_direction_mₑ": {"in the ab plane": 3.3, "along c": 4.0}, "hole_density_of_states_mass_mₑ": 3.4, "effective_density_of_valence_states_at_300_K_per_cm3": 1.6e+20, "valence_top_at": "M", "distance_to_the_next_valence_band_of_its_spin_eV": 0.01}, "structure": {"cell": {"a": 5.794, "c": 11.199}, "sites": [["Ag", "2e", 0, 0, 0], ["Fe", "2b", 0.5, 0, 0.25], ["Br", "8n", 0.2568, 0.2769, 0.6334]], "relaxed_in": "r²SCAN+U+rVV10 (U = 2.5 eV on Fe)", "starting_structure": "a calculated one from the Alexandria database"}, "ground_state": {"method": "r²SCAN+U+rVV10", "program": "dft", "energy_above_hull_meV_per_atom": 40, "magnetic_order": "antiferromagnetic"}, "notes_on_the_results": {"notes": ["Electrons, whose edge lies at R: 12.3 mₑ in the ab plane and 190 along c, with a harmonic mean of 17.8. Their density-of-states mass, with all bands and valleys, is 20.0 mₑ. At the edge's own wavevector, the next band of its spin lies 0.06 eV higher. Among the states within 0.1 eV of the edge, that vertical distance falls to zero.", "HSE06 puts the conduction bottom at Γ, so the electrons' masses may differ from these.", "The remaining notes are on the crystal's structure and ground state.", "Another structure of this formula, one from the Materials Project in space group P2_1/c, lies 15 meV per atom below the crystal."], "on_the_method": {"known_error": "We have no test on magnets or on bands as narrow as its electrons' and holes', whose masses depend strongly on the functional and the U, and whose real carriers often hop as small polarons."}}, "run_times": {"this_property": ["r²SCAN+U+rVV10 single point with band energies, 6 runs (12 atoms, 100 k-points, spin-polarised): from 21 s (bands at 6 k-points) to 1.9 min (bands at 320 k-points) on 16 vCPUs (Intel Xeon), summing to 6.6 min.", "BoltzTraP2, band interpolation and Boltzmann transport (12 atoms, 20 bands, 481 irreducible k-points): 20 s on 4 vCPUs (AMD EPYC).", "Together these used 1.8 vCPU-hours."]}}